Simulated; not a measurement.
{"formula": "AlVO3", "space_group": "P-1", "property": "refractive index and optical absorption", "method": {"name": "r²SCAN+U by independent particles, moved to HSE06's gap, without excitons, local fields, phonons or spin–orbit coupling", "program": "dft", "known_error": "We have no test on magnets, and in our tests on 54 other crystals with direct gaps over 1.2 eV, it missed the refractive index measured below the gap by 3% on average."}, "notes": ["The onsets share the error of HSE06's gap. In our tests on seven magnetic oxides of Ti or V, HSE06's gap was 0.9 to 2.2 eV wider than the measured one.", "The remaining notes are on the crystal's structure and ground state.", "The crystal's structure is within 0.1 Å of space group R-3.", "In our tests on oxides, the gap in r²SCAN with a U missed measured ones by 0.5 eV on average, and was about as often too wide as too narrow.", "r²SCAN+U can choose the wrong magnetic order, or give one to a crystal that really has none.", "With a U, an order of the d orbitals can distort a crystal far more than it really does."], "caution": "Some of these results are doubtful; see the notes after them.", "structure": {"cell": {"a": 4.886, "b": 4.89, "c": 5.285, "alpha": 90.08, "beta": 116.94, "gamma": 119.83}, "sites": [["Al", "2i", 0.1996, 0.3505, 0.05], ["V", "2i", 0.2042, 0.8486, 0.5552], ["O", "2i", 0.0057, 0.058, 0.2398], ["O", "2i", 0.2865, 0.7311, 0.236], ["O", "2i", 0.3254, 0.5559, 0.763]], "relaxed_in": "r²SCAN+U (U = 1 eV on V)", "starting_structure": "a calculated one from the Materials Project"}, "values": {"refractive_index_at_long_wavelengths": 2.01, "electronic_permittivity": 4.05, "refractive_index_at_589_nm": 2.07, "refractive_index_at_589_nm_by_polarisation": {"at 53° from c": 2.0, "at 39° from c": 2.05, "at 28° from b": 2.17}, "birefringence_at_long_wavelengths": 0.117, "birefringence_at_589_nm": 0.17, "abbe_number": 17, "onset_of_direct_absorption_at_1_per_μm_eV": 3.01, "onset_above_band_gap_eV": 0.11, "onset_of_direct_absorption_at_10_per_μm_eV": 3.21, "direct_absorption_at_589_nm_per_μm": 0, "efficiency_of_an_ideal_solar_cell_0.5_μm_thick_by_direct_absorption_percent": 4.2}, "ground_state": {"method": "r²SCAN+U", "program": "dft", "energy_above_hull_meV_per_atom": 22, "magnetic_order": "antiferromagnetic", "kind_of_order_is_decided_in_this_method": false}, "notes_on_the_results": {"notes": ["Every transition is moved up by 1.55 eV, which makes the least direct gap 2.99 eV, as in HSE06. The band gap in HSE06 is 2.89 eV, and without phonons nothing is absorbed between the two.", "The transition across r²SCAN+U's least direct gap is forbidden or nearly so: its Kane energy 2|p|²/m is under 0.01 eV. No transition at that point up to 3.0 eV higher has a mean Kane energy of 1 eV.", "Some polarisation reaches 1 per μm at 2.99 eV, and at 3.24 eV all of them do, a spread of 0.25 eV.", "Up to 10 eV, the mean ε₂, smoothed, has 7 peaks, of which the lowest in energy and the most prominent are 1.2 at 3.2 eV, 2.3 at 5.9 eV, 5.7 at 8.1 eV and 6.5 at 9.0 eV.", "Sunlight (AM1.5G) offers 2.5 mA/cm² above the band gap of 2.89 eV, of which a film 500 nm thick on a mirror, with no reflection at its front, absorbs 1.8. With only the radiative loss of a perfect absorber with that gap, a film's efficiency would be 4.2%. That is as uncertain as the absorption near the edge.", "The shift exceeds the gap that it corrects, so the strength of the absorption near the edge is uncertain. Where that absorption is strong, the index is uncertain too, even at long wavelengths. In a magnet one shift for all transitions is crude, and those within an ion's own shell, which colour many such crystals, are missing.", "The remaining notes are on the crystal's structure and ground state.", "The crystal's relaxation began in space group R-3 with 10 atoms in the primitive cell, and didn't keep that symmetry.", "Learned potentials relaxed some other structures of this formula and put them higher, and DFT didn't calculate them, so one may still be lower.", "The magnetic order is undecided, since the states that were compared may fill their orbitals differently."]}, "run_times": {"this_property": ["HSE06 single point with band energies (20 atoms, 48 k-points, bands at 4 k-points, spin-polarised): 2.9 min on 16 vCPUs (AMD EPYC).", "r²SCAN+U single point with independent-particle optics, 2 runs (20 atoms, 200 k-points, spin-polarised): 19 s (1 k-point for the optics, 45 empty bands) and 13 min (68 empty bands) on 16 vCPUs (AMD EPYC).", "Together these used 4.3 vCPU-hours."]}}